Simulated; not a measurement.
{"property": "XPS core-level shifts at a defect", "host": "α-Al₂O₃", "formula": "Al2O3", "space_group": "R-3c", "defect": "C on a site of O next to a vacancy of O", "symbol": "C_O–v_O(0)", "charge": 0, "series": ["Core-level shifts of C in α-Al₂O₃", "Core-level shifts of the host's atoms around a guest on a site of O next to a vacancy of O in α-Al₂O₃"], "method": "Every value is calculated by DFT, and not measured, in the plane-wave PAW program VASP 6.6.1. The cell has 190 sites, on a lattice from r²SCAN in our DFT code, with one mean-value k-point, a cutoff of 410 eV and the PAW files Al_GW, C and O. The start is the lowest state of this charge in an earlier search of many sites, shapes and spins, in r²SCAN and HSE06. Its relaxation is in the meta-GGA r²SCAN, as a closed shell. That state's bonds, charges and core levels are used to choose at most three atoms, within 5.5 Å of the defect. On that structure, r²SCAN, the screened hybrid HSE06 and the GGA PBEsol give each one's binding energy as the difference of two total energies (ΔSCF), without and with a whole core hole. Its electron leaves the cell, the valence electrons relax, and the atoms and the other core electrons are held. The hole has no spin, and there is no spin–orbit coupling. Such an energy holds a constant of the PAW file, so only its shift is given, from a reference in the same supercell. Our own code aligns each cell with the perfect one by its far atoms' core levels, and takes out the potential of a charged defect's images, as Kumagai and Oba's point charges (Phys. Rev. B 89, 195205) in the crystal's calculated static permittivity. Bader charges are from critic2, with the smooth valence density summed in the whole density's basins, so they can differ from all-electron ones. The warm-ups start from neutral atoms' density, which in a charged cell draws a harmless warning from VASP's mixer (BRMIX).", "definitions": "A positive shift is to a higher binding energy. It's that between two peaks of one sample, with one Fermi level, in the limit of few defects. A defect that moves the Fermi level also moves all the peaks together, which isn't counted. A charged defect's own potential is counted, with no screening by free carriers or by a nearby defect of the other sign. The initial-state part is from the Kohn–Sham core level in the ground state, and the screening part is the rest, which is negative where the electrons screen the hole better than at the reference. The final state is the one that an SCF with a closed shell reached, and there are no satellites, widths or intensities. Few atoms lie beside a dilute defect, so a shift doesn't show that its peak could be seen. A small v is a vacancy.", "lab_check": "This method missed its lab check, whose mark was a mean miss of 25%. On 36 shifts of a host's atom with one or two known bonds changed, r²SCAN's mean miss was 0.63 eV, or 56% of the measured shifts' mean size (59% in HSE06 and 52% in PBEsol). Of the 34 that were measured at 0.3 eV or more, it gave 33 the right sign and 1 almost no shift, but it gave the smaller shift of Si–H in silicon the wrong sign. All are lines of O, C, Si, Ge or As, so no metal's line was checked, and none was measured at a lone defect in a bulk crystal. They are of the same bond at a surface, at an interface or in a film, where its strain, screening and charge differ. Our shift was too large in 13 of the 14 where our defect was charged (mostly O–H), and too small in 15 of the 22 where it was neutral. On 6 shifts between two forms of a guest, mostly in heavily doped or implanted samples, r²SCAN's mean miss was 2.55 eV (89%), with every sign right. Most of that miss is from two shifts in SiO₂ between forms of opposite charge, which it made about 2.5 times too large.", "known_error": "In our tests in r²SCAN, a cell about twice as large moved 35 shifts at 16 charged defects by a mean 0.02 eV (1.5% of their mean size) and at most 0.08, and 12 shifts at 6 neutral ones by a mean 0.04 eV (6%) and at most 0.15, at a deep defect in silicon. A cutoff of 600 eV with harder PAW files for the light elements moved 20 shifts by a mean 0.01 eV (0.7%). Like atoms' core levels in the perfect cells differ by up to 0.04 eV, and mostly by under 0.01, so a shift of under 0.1 eV means little. Searching 61 defects again, with three times the random moves, found a lower state at 7 of their 183 stable charges (4%).", "notes": ["In our tests on a few gas molecules, the frozen core of this PAW file for Al put two Al 2p shifts a mean 0.15 eV (12%) off all-electron ΔSCF's in PySCF."], "lines": [{"line": "C 1s", "atom": "C1", "which": "the defect's own C", "neighbours_in_r²SCAN": "4 Al at 1.87 to 1.99 Å", "Bader_charge_in_r²SCAN_e": -2.81, "against": "the line of C_Al(+1) in the same crystal", "note": "With the hole in the reference the lowest empty level lies only 0.16 eV in r²SCAN and 0.14 eV in PBEsol above the highest filled one, at this k-point. So some charge may have fallen towards that hole, or another final state may lie close by, and this shift is less sure.", "shift_eV": {"r²SCAN": -12.08, "HSE06": -12.34, "PBEsol": -11.17}, "agreement_between_methods": "The three methods agree on the sign. They span 1.17 eV, or 10% of their mean size.", "parts_in_r²SCAN_eV": {"initial_state": -10.99, "screening": -1.09}, "alignment_and_images_included_in_r²SCAN_eV": -0.33, "reference_sites_in_r²SCAN": [{"neighbours": "3 O at 1.30 Å", "Bader_charge_e": 2.31}]}, {"line": "Al 2p", "atom": "Al4", "which": "the Al whose bonds the defect changes most, or one of several such, which is on or near a site of its own, 1.9 Å from the nearest part of the defect", "neighbours_in_r²SCAN": "4 O at 1.80 to 2.15 Å and 1 C at 1.87 Å", "Bader_charge_in_r²SCAN_e": 2.42, "against": "the line of Al in the perfect crystal", "shift_eV": {"r²SCAN": -1.39, "HSE06": -1.35, "PBEsol": -1.25}, "agreement_between_methods": "The three methods agree on the sign. They span 0.14 eV, or 11% of their mean size.", "parts_in_r²SCAN_eV": {"initial_state": -1.12, "screening": -0.27}, "alignment_and_images_included_in_r²SCAN_eV": -0.04, "reference_sites_in_r²SCAN": [{"neighbours": "6 O at 1.86 to 1.97 Å", "Bader_charge_e": 2.51}]}, {"line": "O 1s", "atom": "O9", "which": "the O whose bonds the defect changes most, or one of several such, which is on or near a site of its own, 2.6 Å from the nearest part of the defect", "neighbours_in_r²SCAN": "4 Al at 1.78 to 2.15 Å", "Bader_charge_in_r²SCAN_e": -1.68, "against": "the line of O in the perfect crystal", "shift_eV": {"r²SCAN": -0.98, "HSE06": -0.98, "PBEsol": -0.94}, "agreement_between_methods": "The three methods agree on the sign. They span 0.04 eV, or 4% of their mean size.", "parts_in_r²SCAN_eV": {"initial_state": -0.77, "screening": -0.21}, "alignment_and_images_included_in_r²SCAN_eV": -0.04, "reference_sites_in_r²SCAN": [{"neighbours": "4 Al at 1.86 to 1.97 Å", "Bader_charge_e": -1.67}]}], "structure_in_r²SCAN": {"shape": "One C lies 0.34 Å from a 4-fold site of O, with 4 Al at 1.87 to 1.99 Å. A 4-fold site of O is empty, 2.20 Å from the C.", "largest_force_eV_per_Å": 0.02, "triplet_above_the_closed_shell_at_this_structure_and_k_point_eV": 1.43, "nearest_and_most_shifted_atoms": {"columns": "atom, x, y and z (Å from the defect's middle), Bader charge (e), and initial-state shift (eV; Al 2p, C 1s and O 1s) from its own site in the perfect crystal, or for one of the defect's own atoms from its reference", "rows": ["C1 -0.931 -0.583 0.014 -2.81 -10.99", "Al2 -0.467 -2.178 -0.838 +2.46 -1.10", "Al3 -0.636 0.606 1.428 +2.43 -0.98", "Al4 -0.622 0.527 -1.464 +2.42 -1.12", "Al5 -2.762 -0.762 0.774 +2.46 -0.34", "Al6 1.810 -0.941 0.942 +2.44 +0.51", "Al7 1.941 2.128 -0.998 +2.47 +0.54", "O8 0.412 1.937 -2.138 -1.69 +0.49", "O9 -1.272 1.980 -0.013 -1.68 -0.77", "O10 0.249 -0.897 -2.317 -1.69 -0.51", "O11 2.534 0.471 2.098 -1.68 +0.25", "O12 0.447 -0.789 2.281 -1.71 -0.19", "O13 2.552 0.714 -2.150 -1.68 +0.43", "O14 0.222 2.057 2.126 -1.68 +0.21", "O15 1.212 -2.367 -0.012 -1.69 -0.14", "O16 3.431 -0.683 -0.007 -1.68 +0.19"]}, "references": {"C_Al(+1)": "One C lies 0.86 Å from a 6-fold site of Al, with 3 O at 1.30 Å."}, "primitive_cell_Å": ["-4.7596 0.0000 0.0000", "2.3798 -4.1219 0.0000", "-2.3798 1.3740 4.3321"], "supercell_matrix": [[-2, -3, -1], [0, 2, -1], [3, 0, -1]], "nearest_image_Å": 12.7}, "run_times": ["r²SCAN relaxation in VASP, with core levels and a triplet's single point, 2 runs (189 to 190 atoms): 376 to 694 s each on 16 vCPUs (AMD EPYC, Intel Xeon).", "r²SCAN relaxation of the perfect cell in VASP, with core levels and Bader charges (190 atoms): 284 s on 16 vCPUs (AMD EPYC).", "r²SCAN single point in VASP, and its Bader charges in critic2, 3 runs (189 to 190 atoms): 174 to 226 s each on 16 vCPUs (AMD EPYC, Intel Xeon).", "r²SCAN single points without a core hole and with each, in VASP, from a semilocal warm-up, 4 runs (189 to 190 atoms): 305 to 1,034 s each on 16 vCPUs (AMD EPYC).", "HSE06 single point without a core hole, in VASP, from a semilocal warm-up, 3 runs (189 to 190 atoms): 979 to 1,188 s each on 16 vCPUs (AMD EPYC).", "HSE06 single point with a core hole, in VASP, from a semilocal warm-up, 6 runs (189 to 190 atoms): 661 to 1,529 s each on 16 vCPUs (AMD EPYC, Intel Xeon).", "PBEsol single points without a core hole and with each, in VASP, from a semilocal warm-up, 4 runs (189 to 190 atoms): 150 to 442 s each on 16 vCPUs (AMD EPYC, Intel Xeon).", "PBEsol single point without a core hole, in VASP, from a semilocal warm-up (190 atoms): 63 s on 16 vCPUs (Intel Xeon)."]}